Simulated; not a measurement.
{"formula": "Li2ScIrO6", "space_group": "P2_1/c", "property": "electric field gradients and quadrupole couplings", "method": {"name": "r²SCAN", "program": "dft", "known_error": "These runs use the DFT code's usual PAW data, as the ground state did."}, "notes": ["The gradients are for atoms at rest. Vzz is the tensor's principal value of largest size. A coupling is the size of eQVzz/h, for the isotope's tabulated quadrupole moment Q (Stone, IAEA, INDC(NDS)-0833, 2021). A site's number counts its element's sites in the structure's order.", "Spin–orbit coupling is left out, which can move the gradients at and beside Ir. In our tests it moved some heavy elements' by next to nothing, and Bi's in Bi₂Se₃ by over half.", "The gradients are those of the magnetic state, whose order, uneven filling of the orbitals or slight distortion can give a site a gradient or an asymmetry that the structure's symmetry forbids. Where it makes a site's atoms differ, the largest is given. An NQR line leaves out the hyperfine field of that order, which would split it.", "The gradient at Ir depends on how its open d shell is filled, which spin–orbit coupling, left out here, can change. In our tests on four salts of Fe with nearly degenerate d orbitals, the splittings were mostly 1.6 to 3 times too large.", "The remaining notes are on the crystal's structure and ground state.", "Without a U, r²SCAN can turn an insulating oxide or halide with moments into a metal.", "The magnetic orders were compared without spin–orbit coupling, which is strong on Ir, and can change which is lowest.", "r²SCAN can give a metal moments that are too large, or that the real one lacks, and can choose the wrong order."], "caution": "Some of these results are doubtful; see the notes after them.", "structure": {"cell": {"a": 5.154, "b": 5.293, "c": 9.072, "beta": 124.32}, "sites": [["Li", "4e", 0.2384, 0.0288, 0.7466], ["Sc", "2a", 0, 0, 0], ["Ir", "2d", 0.5, 0, 0.5], ["O", "4e", 0.1452, 0.0538, 0.2627], ["O", "4e", 0.2475, 0.6661, 0.0594], ["O", "4e", 0.4121, 0.1907, 0.0664]], "relaxed_in": "r²SCAN", "starting_structure": "a calculated one from the Alexandria database"}, "values": {"sites": {"Li": {"Vzz_1e21_V_per_m2": -0.1, "asymmetry": 0.59, "isotope": "7Li", "quadrupole_coupling_size_MHz": 0.101, "highest_NQR_line_MHz": 0.053}, "Sc": {"Vzz_1e21_V_per_m2": 1.82, "asymmetry": 0.56, "isotope": "45Sc", "quadrupole_coupling_size_MHz": 9.68, "highest_NQR_line_MHz": 2.01}, "Ir": {"Vzz_1e21_V_per_m2": 11.0, "asymmetry": 0.92, "Vzz_axis": "at 51° to its shortest bond (to O)", "isotope": "191Ir", "quadrupole_coupling_size_MHz": 217, "highest_NQR_line_MHz": 123}, "O1": {"Vzz_1e21_V_per_m2": 6.65, "asymmetry": 0.35, "isotope": "17O", "quadrupole_coupling_size_MHz": 4.12, "highest_NQR_line_MHz": 1.21}, "O2": {"Vzz_1e21_V_per_m2": 5.61, "asymmetry": 0.66, "isotope": "17O", "quadrupole_coupling_size_MHz": 3.47, "highest_NQR_line_MHz": 0.972}, "O3": {"Vzz_1e21_V_per_m2": -6.35, "asymmetry": 0.66, "isotope": "17O", "quadrupole_coupling_size_MHz": 3.93, "highest_NQR_line_MHz": 1.1}}}, "ground_state": {"method": "r²SCAN", "program": "dft", "energy_above_hull_meV_per_atom": 84, "magnetic_order": "antiferromagnetic"}, "notes_on_the_results": {"notes": ["By Löwdin's projections in the DFT code, Ir's d orbitals hold 6.44 electrons, and dxy + dx²−y² − (dxz + dyz)/2 − dz² is +0.08, with z along the axis of Vzz. These counts move charge from anions to cations, so they compare only between sites with like neighbours, and to about 0.03 electron. A positive imbalance makes Vzz more positive, but uneven p orbitals, which aren't counted, often outweigh it.", "The gradient at Ir is less sure than the known error says.", "At Li, Sc, O1, O2 and O3, a coarser mesh of k-points may change the gradient by up to a quarter, or by 0.04 × 10²¹ V/m² where it is small.", "Where the asymmetry is near 1, Vzz's sign and axis say little."]}, "run_times": {"this_property": ["r²SCAN single point with electric field gradients (40 atoms, 250 k-points, spin-polarised): 90 s on 16 vCPUs (Intel Xeon).", "r²SCAN single point with electric field gradients on a coarser k-mesh as a check (40 atoms, 120 k-points, spin-polarised): 82 s on 16 vCPUs (Intel Xeon).", "r²SCAN single point (40 atoms, 240 k-points, spin-polarised): 2.1 min on 16 vCPUs (Intel Xeon).", "Together these used 79 vCPU-minutes."]}}